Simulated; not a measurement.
{"formula": "Ba3Sb2", "space_group": "P-3m1", "property": "orbital make-up of the electronic states", "method": {"name": "r²SCAN+rVV10, with Löwdin's projections of the states", "program": "our DFT code", "known_error": "In our tests on 61 crystals, our DFT code and VASP agreed within 0.05 eV on a centre and 1 point on a share nine times in ten, but another choice of orbitals often changes a share by 10 to 60% of itself, and typically moves a centre by 0.1 eV, or by 0.3 for an early metal's d and 0.7 for a metal's p."}, "notes": ["Our DFT code projects the states on free atoms' orbitals, made orthogonal by Löwdin's method, and our own script averages over energy, so counts and shares are approximate.", "A shell's centre is the mean energy of the middle 80% of its filled states, over all its element's atoms, and its marks are the means around their 10% and 90% points. Its count includes its share of the bonds, so a formally empty shell has one too.", "Energies are from the valence-band top, and states are counted down to −17 eV. A shell may have gaps between its marks, so its centre is a mean and needn't be a level. Weight in a distant band can pull a mark far out, and the centre too.", "The shares of the highest filled and the lowest empty state are means over any states that are degenerate with them. Those within 0.3 eV can differ, since a flatter band nearby can outweigh that state.", "The rest of the states lies in shells that aren't named, such as most elements' outer s, or in no orbital, as between the atoms. Most metals' empty p shells aren't projected on, so their neighbours' counts and shares take in part of that weight.", "The empty d shell of Ba is projected on for the shares, and not for the counts.", "The d shell of Ba is wide enough to take in part of the neighbours' states, so its weight in the filled states can be too high.", "These states are calculated without spin–orbit coupling, which would split Ba 5p and Sb 5p."], "caution": "The crystal's structure or ground state is in some doubt; see the notes after the results.", "values": {"filled_shells": {"Ba 5p": {"electrons_per_atom": 6.0, "centre_eV": -13.89, "lower_mark_eV": -14.3, "upper_mark_eV": -13.6}, "Sb 5s": {"electrons_per_atom": 1.8, "centre_eV": -8.07, "lower_mark_eV": -8.3, "upper_mark_eV": -8.0}, "Sb 5p": {"electrons_per_atom": 5.0, "centre_eV": -1.28, "lower_mark_eV": -2.1, "upper_mark_eV": -0.6}}, "shares_within_0.3_eV_of_the_valence_band_top_percent": {"Sb 5p": 75, "Ba 5d": 18, "Sb 5s": 2, "the rest": 4}, "shares_within_0.3_eV_of_the_conduction_band_bottom_percent": {"Ba 5d": 90, "Sb 5p": 5, "the rest": 5}, "shares_of_the_highest_filled_state_percent": {"Sb 5p": 87, "Ba 5d": 6, "Sb 5s": 3, "the rest": 4}, "shares_of_the_lowest_empty_state_percent": {"Ba 5d": 96, "the rest": 4}}, "structure": {"cell": {"a": 5.888, "c": 7.326}, "sites": [["Ba", "1a", 0, 0, 0], ["Ba", "2d", "1/3", "2/3", 0.3028], ["Sb", "2d", "1/3", "2/3", 0.7877]], "relaxed_in": "r²SCAN+rVV10", "starting_structure": "a calculated one from the Open Quantum Materials Database"}, "ground_state": {"method": "r²SCAN+rVV10", "program": "our DFT code", "energy_above_hull_meV_per_atom": 23, "magnetic_order": "none"}, "notes_on_the_results": {"notes": ["The highest energy at which Ba 5p holds most of the states is −13.53 eV, and the next band begins 4.95 eV above that.", "The remaining notes are on the crystal's structure and ground state.", "The crystal lies 23 meV per atom above another structure of this formula, one from our own calculations in space group Pnma.", "In r²SCAN+rVV10, a gap as narrow as this crystal's is often half the real one, or less."]}, "run_times": {"this_property": ["Our DFT code, r²SCAN+rVV10 single point with density of states, 2 runs (5 atoms, 144 k-points, 968-point k-mesh for the density of states): 11 s each on 16 vCPUs (AMD EPYC).", "Of these, the runs added for the analysis of the shells (methods run: r²SCAN+rVV10) used 2.9 vCPU-minutes.", "Of these, the runs added for the analysis of the band edges (methods run: r²SCAN+rVV10) used 2.9 vCPU-minutes.", "A calculation may also rest on runs that weren't added for it."]}}